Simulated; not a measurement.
{"formula": "FeC4O4·2H2O", "space_group": "R-3", "property": "effective masses", "method": {"name": "r²SCAN+U+rVV10 without spin–orbit coupling or phonons, as the bare bands' conductivity masses, averaged over each edge's carriers at 300 K", "program": "The DFT code and BoltzTraP2 26.3.1"}, "notes": ["A carrier's mass is the harmonic mean over directions.", "The distance to the next band is the least at one k-point, among the states within 0.1 eV of the edge.", "The masses are averaged over magnetic domains.", "A density-of-states mass is that of one band with both spins which would hold as many carriers.", "The moments are held in their order, which a real crystal may have lost at 300 K. Another order, even of nearly the same energy, can halve or double a heavy mass.", "These masses can depend strongly on the U, and with the same U two codes differed by a quarter in one of our tests. Real carriers in such a crystal may hop as small polarons, which are left out.", "Coordinates of k are in the reciprocal axes of the conventional cell.", "The remaining notes are on the crystal's structure and ground state.", "In our tests on oxides, the gap in r²SCAN with a U missed measured ones by 0.5 eV on average, and was about as often too wide as too narrow.", "r²SCAN+U+rVV10 can choose the wrong magnetic order, or give one to a crystal that really has none."], "caution": "Some of these results are doubtful; see the notes after them.", "values": {"electron_mass_mₑ": 5.8, "electron_masses_by_direction_mₑ": {"in the ab plane": 6.6, "along c": 4.7}, "electron_density_of_states_mass_mₑ": 9.6, "effective_density_of_conduction_states_at_300_K_per_cm3": 7.5e+20, "conduction_bottom_at": "zone-boundary point k = (0, 0, 1.5)", "distance_to_the_next_conduction_band_of_its_spin_eV": 0.0, "distance_to_the_conduction_bottom_of_the_other_spin_eV": 0.0, "hole_mass_mₑ": 2.3, "hole_masses_by_direction_mₑ": {"in the ab plane": 2.3, "along c": 2.4}, "hole_density_of_states_mass_mₑ": 1.4, "effective_density_of_valence_states_at_300_K_per_cm3": 4.1e+19, "valence_top_at": "zone-boundary point k = (0, 0, 1.5)", "distance_to_the_next_valence_band_of_its_spin_eV": 0.1, "distance_to_the_valence_top_of_the_other_spin_eV": 0.08}, "structure": {"cell": {"a": 11.507, "c": 14.278}, "sites": [["Fe", "9d", 0.5, 0, 0.5], ["H", "18f", 0.0239, 0.2267, 0.039], ["H", "18f", 0.0626, 0.1718, 0.1297], ["C", "18f", 0.0296, 0.4324, 0.9791], ["C", "18f", 0.0571, 0.5647, 0.9468], ["O", "18f", 0.0125, 0.8336, 0.9067], ["O", "18f", 0.0168, 0.6184, 0.3785], ["O", "18f", 0.0251, 0.8187, 0.2156]], "relaxed_in": "r²SCAN+U+rVV10 (U = 2.5 eV on Fe)", "starting_structure": "a measured one from the Crystallography Open Database"}, "ground_state": {"method": "r²SCAN+U+rVV10", "program": "dft", "energy_above_hull_meV_per_atom": 213, "magnetic_order": "ferrimagnetic", "kind_of_order_is_decided_in_this_method": false}, "notes_on_the_results": {"notes": ["The remaining notes are on the crystal's structure and ground state.", "The magnetic order is undecided, since the lowest states are too close to rank with confidence.", "The gap depends on the order: in r²SCAN+U+rVV10 and on the same k-points, another state, with opposed spins and no net moment, has a gap that is 0.18 eV wider."], "on_the_method": {"known_error": "We have no test on magnets or on bands as narrow as its electrons', whose masses depend strongly on the functional and the U, and whose real carriers often hop as small polarons."}}, "run_times": {"this_property": ["r²SCAN+U+rVV10 single point with band energies, 5 runs (45 atoms, 100 k-points, spin-polarised): from 86 s (bands at 56 k-points) to 3.5 min (bands at 320 k-points) on 16 vCPUs (AMD EPYC), summing to 14 min.", "BoltzTraP2, band interpolation and Boltzmann transport (45 atoms, 17 bands, 575 irreducible k-points): 8 s on 4 vCPUs (AMD EPYC).", "Together these used 3.7 vCPU-hours."]}}